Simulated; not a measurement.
{"formula": "Sr2Mg4Zn3Ga", "space_group": "P-4m2", "property": "plasma frequency and Fermi velocity", "method": {"name": "r²SCAN", "program": "The DFT code and BoltzTraP2 26.3.1", "known_error": "In our tests on 28 metals, its plasma frequencies missed the measured ones by 13% in the median and were mostly too high, most of all in the magnets Fe and FeSn, at 1.7 and 2.6 times the measured."}, "notes": ["BoltzTraP2 interpolated the bands from 1386 irreducible k-points. The sums over the Fermi surface are at 300 K, without spin–orbit coupling. The plasma frequency is Drude's, unscreened. All electrons are taken to have one mean free path λ, which isn't calculated. Correlations that make electrons heavier are left out."], "values": {"plasma_frequency_eV": 4.86, "rms_fermi_velocity_1e5_m_per_s": 5.99, "resistivity_times_mean_free_path_1e-16_ohm_m2": 13.7, "lowest_plasma_frequency_eV": 3.3, "highest_plasma_frequency_eV": 5.48, "resistivity_times_mean_free_path_along_best_axis_1e-16_ohm_m2": 11.0, "resistivity_times_mean_free_path_along_worst_axis_1e-16_ohm_m2": 27.1}, "structure": {"cell": {"a": 4.658, "c": 11.246}, "sites": [["Sr", "2g", 0, 0.5, 0.2598], ["Mg", "1a", 0, 0, 0], ["Mg", "1b", 0.5, 0.5, 0], ["Mg", "2g", 0, 0.5, 0.6256], ["Zn", "1c", 0.5, 0.5, 0.5], ["Zn", "2g", 0, 0.5, 0.8655], ["Ga", "1d", 0, 0, 0.5]], "relaxed_in": "r²SCAN", "starting_structure": "a calculated one from the Alexandria database"}, "ground_state": {"method": "r²SCAN", "program": "dft", "energy_above_hull_meV_per_atom": 80, "magnetic_order": "none"}, "notes_on_the_results": {"notes": ["The plasma frequency is 5.48 eV in the ab plane and 3.30 along c, with a root mean square of 4.86. On their own k-mesh, these sums have 0.62 states per eV and atom at the Fermi level.", "The resistivity times λ is 11.0 × 10⁻¹⁶ Ω m² in the ab plane and 27.1 along c, with a harmonic mean of 13.7."]}, "run_times": {"this_property": ["r²SCAN single point with band energies (10 atoms, 196 k-points, bands at 40 k-points): 25 s on 4 vCPUs (AMD EPYC).", "r²SCAN single point with band energies, 8 runs (10 atoms, 196 k-points): from 13 s (bands at 228 k-points) to 51 s (bands at 1,386 k-points) on 16 vCPUs (AMD EPYC), summing to 3.1 min.", "BoltzTraP2, band interpolation and Boltzmann transport, 5 runs (10 atoms, 7 bands): from 4 s (40 irreducible k-points) to 17 s (1,386 irreducible k-points) on 4 vCPUs (AMD EPYC), summing to 39 s.", "Together these used 54 vCPU-minutes."]}}